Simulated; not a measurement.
{"series": "Ions by the loss of Cl from chloroethanes, in the gas", "what_changes": "the number and places of the chlorines", "about": "These values are gathered from the members' own records, and the series may have further members that aren't given here. A pair of members is compared in the methods that have both. The methods disagree on it if two put it in opposite orders, each by more than any stated margin, and it's otherwise too close to tell if one is within that margin. Signs are counted likewise. A percentage is null where the mean size is within the margin. Agreement between methods doesn't show that they're right.", "quantities": [{"quantity": "the threshold at 0 K of dissociative attachment, with the electron on what is lost, in eV", "methods_and_checks": ["A threshold is the least energy that an electron has to bring for the parts at rest, with no barrier or resonance calculated, and a negative one means that the step gives out energy. Single points in PySCF, in a triple-zeta basis with diffuse functions (quadruple zeta for CCSD(T)), on ωB97X-D3(BJ) structures, with a shared spin–orbit shift and, unless the value is vertical, zero-point energy. A member may never have been made. Each ion has the lowest form that any start reached. Other isomers weren't searched for, and may lie lower. Thresholds of attachment aren't checked against measurements."], "members": [{"member": "e⁻ + C2H5Cl → C2H5 + Cl⁻", "ωB97M-V": 0.02, "PBE0-D3(BJ)": 0.02, "r²SCAN-D4": -0.16, "B2GP-PLYP-D3(BJ)": -0.03, "CCSD(T)": 0.03}, {"member": "e⁻ + CH2ClCH2Cl → CH2ClCH2 + Cl⁻", "ωB97M-V": -0.01, "PBE0-D3(BJ)": -0.02, "r²SCAN-D4": -0.2, "B2GP-PLYP-D3(BJ)": -0.06, "CCSD(T)": 0.01}, {"member": "e⁻ + CH3CCl3 → CH3CCl2 + Cl⁻", "ωB97M-V": -0.43, "PBE0-D3(BJ)": -0.52, "r²SCAN-D4": -0.64, "B2GP-PLYP-D3(BJ)": -0.47, "CCSD(T)": -0.39}], "agreement": {"margin": 0.05, "all methods": {"on_each_member's_sign": {"agree": 1, "disagree": 0, "too_close_to_tell": 2}, "on_each_pair's_order": {"agree": 2, "disagree": 0, "too_close_to_tell": 1}}, "PBE0-D3(BJ) against ωB97M-V": {"on_each_member's_sign": {"agree": 1, "disagree": 0, "too_close_to_tell": 2}, "on_each_pair's_order": {"agree": 2, "disagree": 0, "too_close_to_tell": 1}, "mean_difference": -0.0333, "mean_absolute_difference_as_percent_of_the_mean_size": 21.7, "mean_absolute_difference_in_changes_between_members_as_percent_of_their_mean_size": 20.0}, "r²SCAN-D4 against ωB97M-V": {"on_each_member's_sign": {"agree": 1, "disagree": 0, "too_close_to_tell": 2}, "on_each_pair's_order": {"agree": 2, "disagree": 0, "too_close_to_tell": 1}, "mean_difference": -0.193, "mean_absolute_difference_as_percent_of_the_mean_size": 126.1, "mean_absolute_difference_in_changes_between_members_as_percent_of_their_mean_size": 6.7}, "B2GP-PLYP-D3(BJ) against ωB97M-V": {"on_each_member's_sign": {"agree": 1, "disagree": 0, "too_close_to_tell": 2}, "on_each_pair's_order": {"agree": 2, "disagree": 0, "too_close_to_tell": 1}, "mean_difference": -0.0467, "mean_absolute_difference_as_percent_of_the_mean_size": 30.4, "mean_absolute_difference_in_changes_between_members_as_percent_of_their_mean_size": 2.2}, "CCSD(T) against ωB97M-V": {"on_each_member's_sign": {"agree": 1, "disagree": 0, "too_close_to_tell": 2}, "on_each_pair's_order": {"agree": 2, "disagree": 0, "too_close_to_tell": 1}, "mean_difference": 0.0233, "mean_absolute_difference_as_percent_of_the_mean_size": 15.2, "mean_absolute_difference_in_changes_between_members_as_percent_of_their_mean_size": 6.7}}}, {"quantity": "the threshold at 0 K of dissociative ionisation, in eV", "methods_and_checks": ["A threshold is the least energy that an electron has to bring for the parts at rest, with no barrier or resonance calculated, and a negative one means that the step gives out energy. Single points in PySCF, in a triple-zeta basis with diffuse functions (quadruple zeta for CCSD(T)), on ωB97X-D3(BJ) structures, with a shared spin–orbit shift and, unless the value is vertical, zero-point energy. A member may never have been made. Each ion has the lowest form that any start reached. Other isomers weren't searched for, and may lie lower. The check that follows covers only the members that are marked as within it. On 16 measured thresholds of dissociative ionisation (of halomethanes, three hydrides and three carbonyls), ωB97M-V is off by a mean of 0.25 eV (2.1%), which passes the limit of 3% that was set beforehand, as do its trends."], "members": [{"member": "e⁻ + C2H5Cl → C2H5⁺ + Cl + 2 e⁻", "note": "It's within the check.", "ωB97M-V": 11.6, "PBE0-D3(BJ)": 11.7, "r²SCAN-D4": 11.7, "B2GP-PLYP-D3(BJ)": 11.57, "CCSD(T)": 11.64}, {"member": "e⁻ + CH2ClCH2Cl → CH2ClCH2⁺ (rearranged) + Cl + 2 e⁻", "note": "CH2ClCH2⁺ has 1 stretched or broken C–H bond (2.06 Å) and 1 new C–H contact at a bonding distance (1.10 Å). So this value isn't comparable with an intact ion's.", "ωB97M-V": 11.13, "PBE0-D3(BJ)": 11.17, "r²SCAN-D4": 11.08, "B2GP-PLYP-D3(BJ)": 11.08, "CCSD(T)": 11.21}, {"member": "e⁻ + CH3CCl3 → CH3CCl2⁺ + Cl + 2 e⁻", "note": "It's within the check.", "ωB97M-V": 10.72, "PBE0-D3(BJ)": 10.68, "r²SCAN-D4": 10.6, "B2GP-PLYP-D3(BJ)": 10.66, "CCSD(T)": 10.81}], "agreement": {"margin": 0.05, "all methods": {"on_each_member's_sign": {"agree": 3, "disagree": 0}, "on_each_pair's_order": {"agree": 3, "disagree": 0}}, "PBE0-D3(BJ) against ωB97M-V": {"on_each_member's_sign": {"agree": 3, "disagree": 0}, "on_each_pair's_order": {"agree": 3, "disagree": 0}, "mean_difference": 0.0333, "mean_absolute_difference_as_percent_of_the_mean_size": 0.5, "mean_absolute_difference_in_changes_between_members_as_percent_of_their_mean_size": 15.9}, "r²SCAN-D4 against ωB97M-V": {"on_each_member's_sign": {"agree": 3, "disagree": 0}, "on_each_pair's_order": {"agree": 3, "disagree": 0}, "mean_difference": -0.0233, "mean_absolute_difference_as_percent_of_the_mean_size": 0.8, "mean_absolute_difference_in_changes_between_members_as_percent_of_their_mean_size": 25.0}, "B2GP-PLYP-D3(BJ) against ωB97M-V": {"on_each_member's_sign": {"agree": 3, "disagree": 0}, "on_each_pair's_order": {"agree": 3, "disagree": 0}, "mean_difference": -0.0467, "mean_absolute_difference_as_percent_of_the_mean_size": 0.4, "mean_absolute_difference_in_changes_between_members_as_percent_of_their_mean_size": 3.4}, "CCSD(T) against ωB97M-V": {"on_each_member's_sign": {"agree": 3, "disagree": 0}, "on_each_pair's_order": {"agree": 3, "disagree": 0}, "mean_difference": 0.07, "mean_absolute_difference_as_percent_of_the_mean_size": 0.6, "mean_absolute_difference_in_changes_between_members_as_percent_of_their_mean_size": 5.7}}}, {"quantity": "the threshold at 0 K of dissociative attachment, with the electron on what remains, in eV", "methods_and_checks": ["A threshold is the least energy that an electron has to bring for the parts at rest, with no barrier or resonance calculated, and a negative one means that the step gives out energy. Single points in PySCF, in a triple-zeta basis with diffuse functions (quadruple zeta for CCSD(T)), on ωB97X-D3(BJ) structures, with a shared spin–orbit shift and, unless the value is vertical, zero-point energy. A member may never have been made. Each ion has the lowest form that any start reached. Other isomers weren't searched for, and may lie lower. Thresholds of attachment aren't checked against measurements."], "members": [{"member": "e⁻ + C2H5Cl → C2H5⁻ + Cl", "ωB97M-V": 3.85, "PBE0-D3(BJ)": 3.93, "r²SCAN-D4": 3.85, "B2GP-PLYP-D3(BJ)": 3.82, "CCSD(T)": 3.77}, {"member": "e⁻ + CH2ClCH2Cl → CH2ClCH2⁻ (as loosely held pieces) + Cl", "note": "CH2ClCH2⁻ has 1 stretched or broken C–Cl bond (3.63 Å). Without the long bond, its pieces are C2H4 (Hirshfeld charge -0.13) and Cl (Hirshfeld charge -0.87). So this value isn't comparable with an intact ion's.", "ωB97M-V": 0.62, "PBE0-D3(BJ)": 0.81, "r²SCAN-D4": 0.68, "B2GP-PLYP-D3(BJ)": 0.52, "CCSD(T)": 0.53}, {"member": "e⁻ + CH3CCl3 → CH3CCl2⁻ + Cl", "ωB97M-V": 1.89, "PBE0-D3(BJ)": 1.96, "r²SCAN-D4": 1.85, "B2GP-PLYP-D3(BJ)": 1.86, "CCSD(T)": 1.83}], "agreement": {"margin": 0.05, "all methods": {"on_each_member's_sign": {"agree": 3, "disagree": 0}, "on_each_pair's_order": {"agree": 3, "disagree": 0}}, "PBE0-D3(BJ) against ωB97M-V": {"on_each_member's_sign": {"agree": 3, "disagree": 0}, "on_each_pair's_order": {"agree": 3, "disagree": 0}, "mean_difference": 0.113, "mean_absolute_difference_as_percent_of_the_mean_size": 5.3, "mean_absolute_difference_in_changes_between_members_as_percent_of_their_mean_size": 3.7}, "r²SCAN-D4 against ωB97M-V": {"on_each_member's_sign": {"agree": 3, "disagree": 0}, "on_each_pair's_order": {"agree": 3, "disagree": 0}, "mean_difference": 0.00667, "mean_absolute_difference_as_percent_of_the_mean_size": 1.6, "mean_absolute_difference_in_changes_between_members_as_percent_of_their_mean_size": 3.1}, "B2GP-PLYP-D3(BJ) against ωB97M-V": {"on_each_member's_sign": {"agree": 3, "disagree": 0}, "on_each_pair's_order": {"agree": 3, "disagree": 0}, "mean_difference": -0.0533, "mean_absolute_difference_as_percent_of_the_mean_size": 2.5, "mean_absolute_difference_in_changes_between_members_as_percent_of_their_mean_size": 2.2}, "CCSD(T) against ωB97M-V": {"on_each_member's_sign": {"agree": 3, "disagree": 0}, "on_each_pair's_order": {"agree": 3, "disagree": 0}, "mean_difference": -0.0767, "mean_absolute_difference_as_percent_of_the_mean_size": 3.6, "mean_absolute_difference_in_changes_between_members_as_percent_of_their_mean_size": 0.9}}}]}